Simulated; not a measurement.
{"formula": "Hf0.741Zr0.259Se2", "space_group": "P-3m1", "property": "random alloy", "of": {"alloy": "Hf1-xZrxSe2", "x": 0.259}, "method": {"name": "r²SCAN+rVV10 on a special quasirandom cell of 81 atoms, at 0 K and without the entropy of mixing; the gap is HSE06's without spin–orbit coupling, self-consistent on one k-point, plus what a dense mesh adds in the end members, and with degenerate band edges averaged", "program": "The DFT code, and icet 4.0 for the arrangement", "known_error": "In our tests on 150 semiconductors to which it gave 1 to 4 eV, HSE06 missed the measured gap by 0.3 eV on average, and was up to about 1 eV too narrow in ionic ones; in 15 alloys, mostly of tetrahedral semiconductors, its bowing was 0.2 eV off on average."}, "notes": ["The gap with spin–orbit coupling is HSE06's, less the 0.16 eV that the coupling takes from the end members' gaps in r²SCAN+rVV10, in proportion.", "The distances are means over each shared site's 6 nearest atoms.", "The formation energy is relative to hcp Hf, ω-Zr (lower in r²SCAN+rVV10 than its usual form) and trigonal Se.", "Our list of phases has no other structure of this formula, so none was compared."], "structure": {"cell": {"a": 3.761, "c": 6.2}, "sites": [[{"Hf": 0.741, "Zr": 0.259}, "1a", 0, 0, 0], ["Se", "2d", "1/3", "2/3", 0.2518]], "relaxed_in": "r²SCAN+rVV10", "starting_structure": "one between the relaxed HfSe2 and ZrSe2, both begun in the structure of HfSe2, which is a calculated one from the Materials Project"}, "values": {"band_gap_eV": 1.09, "band_gap_with_spin_orbit_eV": 0.93, "gap_type": "indirect", "valence_top_at": "Γ", "conduction_bottom_at": "L", "least_direct_gap_at_the_points_calculated_eV": 2.1, "bowing_at_this_x_eV": 0.09, "end_members_gaps_in_this_structure_eV": {"HfSe2": 1.16, "ZrSe2": 0.96}, "mixing_energy_meV_per_atom": 0.3, "interaction_parameter_eV_per_shared_site": 0.005, "formation_energy_eV_per_atom": -1.551, "density_g_per_cm3": 6.86, "volume_Å3_per_atom": 25.32, "volume_above_vegards_law_percent": 0.0, "mean_nearest_neighbour_distances_Å": {"Hf–Se": 2.67, "Zr–Se": 2.69}}, "ground_state": {"method": "r²SCAN+rVV10", "program": "dft", "energy_above_hull_meV_per_atom": 0}, "notes_on_the_results": {"notes": ["The structure is the supercell's average, in HfSe2's symmetry, and the atoms lie up to 0.03 Å from its sites. A learned potential took the relaxation's first steps, and DFT finished it."]}, "run_times": {"this_property": ["r²SCAN+rVV10 single point, 7 runs (3 atoms): from 4 s (196 k-points) to 7 s (216 k-points) on 4 vCPUs, summing to 42 s.", "r²SCAN+rVV10 relaxation, 4 runs (3 atoms): from 8 s (576 k-points, 2 steps) to 17 s (600 k-points, 3 steps) on 4 vCPUs, summing to 48 s.", "r²SCAN+rVV10 relaxation (81 atoms, 2×2×2 k-mesh, 7 steps): 3.9 min on 16 vCPUs (AMD EPYC).", "r²SCAN+rVV10 single point with band energies, 8 runs (3 atoms): from 4 s (27 k-points, bands at 3 k-points) to 12 s (320 k-points, bands at 207 k-points) on 4 vCPUs, summing to 58 s.", "r²SCAN+rVV10 single point with band energies (81 atoms, 1 k-point, bands at 7 k-points): 82 s on 16 vCPUs (AMD EPYC).", "r²SCAN+rVV10+SOC single point with band energies, 3 runs (3 atoms): from 5 s (196 k-points, bands at 10 k-points) to 8 s (27 k-points, bands at 3 k-points) on 4 vCPUs (AMD EPYC), summing to 19 s.", "r²SCAN+rVV10+SOC single point with band energies (3 atoms, 196 k-points, with a search for the band edges over many further k-points): 3 s on 16 vCPUs (AMD EPYC).", "The learned potential PET-MAD, first guess at the structure, which DFT may not use (3 atoms): 14 s on 4 vCPUs (AMD EPYC).", "The learned potential PET-MAD, relaxations of the shaken end members, with the choice of their supercell (81 atoms): 29 s on 4 vCPUs (Intel Xeon).", "HSE06 single point with band energies, 4 runs (3 atoms, bands at 3 k-points): from 10 s (240 k-points) to 16 s (243 k-points) on 16 vCPUs (AMD EPYC), summing to 53 s.", "icet and the learned potential PET-MAD, search for a special quasirandom structure, and its relaxation to start DFT from (81 atoms): 24 s on 4 vCPUs (AMD EPYC).", "HSE06 single point with unfolded bands (81 atoms, 1 k-point, bands at 3 k-points): 36 min on 32 vCPUs (AMD EPYC).", "Together these used 21 vCPU-hours.", "Of these, the runs added for a random alloy's supercell (methods run: r²SCAN+rVV10, a learned potential, HSE06, r²SCAN+rVV10+SOC) used 21 vCPU-hours.", "A calculation may also rest on runs that weren't added for it.", "Its runs, timed or not, include those on its pure end members."]}}